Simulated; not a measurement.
{"formula": "MgIrZnSi", "space_group": "P6_3mc", "property": "orbital make-up of the electronic states", "method": {"name": "r²SCAN, with Löwdin's projections of the states", "program": "our DFT code", "known_error": "In our tests on 61 crystals, our DFT code and VASP agreed within 0.05 eV on a centre and 1 point on a share nine times in ten, but another choice of orbitals often changes a share by 10 to 60% of itself, and typically moves a centre by 0.1 eV, or by 0.3 for an early metal's d and 0.7 for a metal's p."}, "notes": ["Our DFT code projects the states on free atoms' orbitals, made orthogonal by Löwdin's method, and our own script averages over energy, so counts and shares are approximate.", "A shell's centre is the mean energy of the middle 80% of its filled states, over all its element's atoms, and its marks are the means around their 10% and 90% points. Its count includes its share of the bonds, so a formally empty shell has one too.", "In our tests against measurement (in arXiv:1505.05245 and arXiv:2007.11150), r²SCAN put the d states of Zn and Cd 1.6 to 3.2 eV too high.", "Energies are from the Fermi level, and states are counted down to −12 eV, or −17 for Zn 3d and Si 3p. A shell may have gaps between its marks, so its centre is a mean and needn't be a level. Weight in a distant band can pull a mark far out, and the centre too.", "Densities of states are of both spins, and are converged to about 5%, except beside narrow peaks and in dips. Those at the Fermi level are averaged over about 0.1 eV, so beside a steep edge they take in its tail.", "The rest of the states lies in shells that aren't named, such as most elements' outer s, or in no orbital, as between the atoms. Most metals' empty p shells aren't projected on, so their neighbours' counts and shares take in part of that weight.", "These states are calculated without spin–orbit coupling, which would split Ir 5d."], "values": {"filled_shells": {"Ir 5d": {"electrons_per_atom": 8.4, "centre_eV": -3.36, "lower_mark_eV": -5.8, "upper_mark_eV": -1.4}, "Zn 3d": {"electrons_per_atom": 10.0, "centre_eV": -7.5, "lower_mark_eV": -7.7, "upper_mark_eV": -7.0}, "Si 3p": {"electrons_per_atom": 3.3, "centre_eV": -4.05, "lower_mark_eV": -7.2, "upper_mark_eV": -0.7}}, "states_at_the_fermi_level_per_eV_per_atom": 0.17, "mean_states_per_eV_per_atom_in_ranges_from_the_fermi_level": {"−1.5 to 0 eV": 0.4, "−0.3 to 0 eV": 0.2, "0 to 0.3 eV": 0.15, "0 to 1.5 eV": 0.14}, "shares_at_the_fermi_level_percent": {"Si 3p": 37, "Ir 5d": 33, "Zn 3d": 1, "the rest": 29}, "states_at_the_fermi_level_per_eV_per_atom_of_its_element": {"Ir 5d": 0.22, "Zn 3d": 0.005, "Si 3p": 0.25}}, "structure": {"cell": {"a": 4.101, "c": 8.492}, "sites": [["Mg", "2b", "1/3", "2/3", 0], ["Ir", "2b", "1/3", "2/3", 0.3255], ["Zn", "2b", "1/3", "2/3", 0.6554], ["Si", "2a", 0, 0, 0.3139]], "relaxed_in": "r²SCAN", "starting_structure": "a calculated one from the Open Quantum Materials Database"}, "ground_state": {"method": "r²SCAN", "program": "our DFT code", "energy_above_hull_meV_per_atom": 0, "magnetic_order": "none"}, "notes_on_the_results": {"notes": ["Within 1.5 eV of the Fermi level the density of states, per eV and atom and averaged over about 0.1 eV, is highest (0.54) at −0.60 eV. Within 1.5 eV of the Fermi level it is lowest (0.11) at +0.85 eV."]}, "run_times": {"this_property": ["Our DFT code, r²SCAN single point with density of states (8 atoms, 500 k-points, 2,888-point k-mesh for the density of states): 49 s on 4 vCPUs (AMD EPYC)."]}}